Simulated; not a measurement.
{"formula": "K3Zn2PdF9", "space_group": "P-3m1", "property": "effective masses", "method": {"name": "r²SCAN without spin–orbit coupling or phonons, as the bare bands' conductivity masses, averaged over each edge's carriers at 300 K", "program": "The DFT code and BoltzTraP2 26.3.1", "known_error": "We have no test on magnets or on bands as narrow as its holes', whose masses depend strongly on the functional, and whose real carriers often hop as small polarons."}, "notes": ["A carrier's mass is the harmonic mean over directions.", "The distance to the next band is the least at one k-point, among the states within 0.1 eV of the edge.", "The masses are averaged over magnetic domains.", "The moments are held in their order, which a real crystal may have lost at 300 K. Another order, even of nearly the same energy, can halve or double a heavy mass.", "Values are capped at 50 mₑ. A heavier mass is only rough, and the interpolation's noise can make it far too light.", "The remaining notes are on the crystal's structure and ground state.", "r²SCAN can choose the wrong magnetic order, or give one to a crystal that really has none."], "caution": "Some of these results are doubtful; see the notes after them.", "values": {"electron_mass_mₑ": 3.0, "electron_masses_by_direction_mₑ": {"in the ab plane": 2.5, "along c": 4.4}, "electron_density_of_states_mass_mₑ": 3.4, "effective_density_of_conduction_states_at_300_K_per_cm3": 1.6e+20, "distance_to_the_next_conduction_band_of_its_spin_eV": 0.14, "hole_mass_mₑ": 3.2, "hole_masses_by_direction_mₑ": {"in the ab plane": 2.2, "along c": "over 50"}, "hole_density_of_states_mass_mₑ": 7.8, "effective_density_of_valence_states_at_300_K_per_cm3": 5.5e+20, "distance_to_the_next_valence_band_of_its_spin_eV": 0.15}, "structure": {"cell": {"a": 5.823, "c": 7.161}, "sites": [["K", "1a", 0, 0, 0], ["K", "2d", "1/3", "2/3", 0.3359], ["Zn", "2d", "1/3", "2/3", 0.8432], ["Pd", "1b", 0, 0, 0.5], ["F", "3e", 0.5, 0, 0], ["F", "6i", 0.1727, 0.8273, 0.6773]], "relaxed_in": "r²SCAN", "starting_structure": "a calculated one from the Alexandria database"}, "ground_state": {"method": "r²SCAN", "program": "dft", "energy_above_hull_meV_per_atom": 12, "magnetic_order": "antiferromagnetic"}, "notes_on_the_results": {"notes": ["Holes: 2.16 mₑ in the ab plane and 93 along c, with a harmonic mean of 3.21. Their density-of-states mass, with all bands and valleys, is 7.82 mₑ. At the edge's own wavevector, the next band of its spin lies 0.30 eV lower. Among the states within 0.1 eV of the edge, that vertical distance falls to about 0.15 eV.", "The gap of these bands, 1.93 eV, is well under HSE06's, 3.70, so their edges may be other states than the real ones, or have other shapes.", "The magnetic cell is twice as large as the crystal's primitive cell. That folds the bands, so the next band can be the same one, brought from another wavevector.", "The remaining notes are on the crystal's structure and ground state.", "A non-collinear magnetic order, of which none was calculated, is likely to be lower.", "Without a U, the gap in r²SCAN of a compound with moments on an open d shell can be several times too narrow."]}, "run_times": {"this_property": ["r²SCAN single point with band energies, 6 runs (30 atoms, 144 k-points, spin-polarised): from 31 s (bands at 1 k-point) to 5.5 min (bands at 253 k-points) on 16 vCPUs (Intel Xeon), summing to 18 min.", "BoltzTraP2, band interpolation and Boltzmann transport (30 atoms, 8 bands, 529 irreducible k-points): 5 s on 4 vCPUs (AMD EPYC).", "Together these used 4.9 vCPU-hours."]}}